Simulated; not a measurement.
{"formula": "GaGeAsSe", "space_group": "P3m1", "property": "lattice thermal conductivity", "of": {"temperature_K": 300}, "method": {"name": "the phonons' Boltzmann equation with three-phonon, four-phonon and isotope scattering, and wave-like tunnelling between branches, on forces from r²SCAN+rVV10", "program": "Our DFT code, phono3py 4.13 and FourPhonon 1.3, with our own scripts for the force constants", "known_error": "In our test of r²SCAN+rVV10 near 300 K on 14 crystals of layers or chains, and none of molecules, it was typically a factor of 1.4 from the measured value, and mostly too high."}, "notes": ["The conductivity is a mean over directions, for the perfect lattice as it is at 0 K, whether or not that survives to this temperature.", "The force constants were fitted to the forces in 150 randomly displaced supercells, with Born charges found by perturbation theory in our DFT code with r²SCAN.", "Across weak bonds the value is the least sure: in three layered crystals, other random supercells moved it by 11 to 24%, and the ratio of the best direction to the worst by up to 37%.", "The strongest bonds set the cubic forces' share, which says little of a loosely held atom.", "The carriers' medians are weighted by the heat that each mode carries, and that of the free path needn't be the product of the other two. These medians follow whichever modes still carry the heat, so more scattering can raise them.", "The carriers' speed along a direction is only its part that way, and the figures that name no direction are of the mean.", "Branches are counted from the lowest at each wavevector.", "The phonons' mesh has 3,969 wavevectors, and a listed mode's share of the heat is that of all its equivalent wavevectors together. The modes nearest Γ also stand for the longer waves that the mesh misses, so their shares, and those of the lowest frequencies, depend on the mesh.", "The grains' walls are taken to scatter every phonon. The values by axis within one grain include tunnelling.", "The crystal is taken as perfectly ordered, and any mixing of its elements on one kind of site, as in a solid solution, would usually lower the conductivity, and greatly if their masses differ widely.", "Wavevectors q are in the reciprocal axes of the conventional cell."], "caution": "Some of these results are doubtful; see the notes after them.", "values": {"conductivity_W_per_m_K": 18, "conductivity_by_axis_W_per_m_K": {"a": 26, "b": 26, "c": 2.2}, "isotopically_pure_conductivity_W_per_m_K": 19, "conductivity_in_100_nm_grains_W_per_m_K": 8.6, "conductivity_by_axis_within_one_100_nm_grain_W_per_m_K": {"a": 12, "b": 12, "c": 0.97}, "frequency_below_which_heat_is_carried_in_100_nm_grains_cm-1": {"50%": 70, "90%": 119}, "percent_of_heat_by_the_lowest_three_branches_in_100_nm_grains": 60, "lattice_thermal_diffusivity_mm2_per_s": 11, "isochoric_heat_capacity_MJ_per_m3_K": 1.59, "heat_carriers": {"median_free_path_nm": 98, "median_speed_km_per_s": 2.2, "median_lifetime_ps": 41, "percent_of_heat_capacity_that_carries_half_the_heat": 3.0}, "heat_carriers_along_the_best_direction": {"median_speed_km_per_s": 1.9, "median_lifetime_ps": 40, "percent_of_heat_capacity_that_carries_half_the_heat": 2.0}, "heat_carriers_along_the_worst_direction": {"median_speed_km_per_s": 0.83, "median_lifetime_ps": 92, "percent_of_heat_capacity_that_carries_half_the_heat": 0.26}, "frequency_below_which_heat_is_carried_cm-1": {"50%": 54, "90%": 110}, "percent_of_heat_by_frequency_cm-1": {"0 to 20": 7, "20 to 40": 27, "40 to 60": 23, "60 to 80": 16, "80 to 100": 9, "100 to 120": 12, "120 to 140": 3, "over 140": 2}, "percent_of_heat_by_branch": {"1": 18, "2": 26, "3": 28, "4": 13, "5": 12, "6": 1, "7 to 12": 1}, "modes_that_carry_the_most_heat": [{"branch": 3, "at": "q = (1/21, 0, 1/9)", "equivalent_wavevectors": 6, "frequency_cm-1": 23, "speed_km_per_s": 4.3, "lifetime_ps": 310, "percent_of_heat": 3.5}, {"branch": 3, "at": "q = (1/21, 0, 0)", "equivalent_wavevectors": 6, "frequency_cm-1": 23, "speed_km_per_s": 4.7, "lifetime_ps": 220, "percent_of_heat": 3.3}, {"branch": 2, "at": "q = (0, 1/21, 1/9)", "equivalent_wavevectors": 6, "frequency_cm-1": 14, "speed_km_per_s": 2.5, "lifetime_ps": 400, "percent_of_heat": 1.6}, {"branch": 3, "at": "q = (1/21, 1/21, 1/9)", "equivalent_wavevectors": 12, "frequency_cm-1": 39, "speed_km_per_s": 4.2, "lifetime_ps": 92, "percent_of_heat": 1.6}, {"branch": 2, "at": "q = (1/21, 0, 0)", "equivalent_wavevectors": 6, "frequency_cm-1": 14, "speed_km_per_s": 2.9, "lifetime_ps": 240, "percent_of_heat": 1.4}, {"branch": 3, "at": "q = (0, 1/21, 1/9)", "equivalent_wavevectors": 6, "frequency_cm-1": 25, "speed_km_per_s": 4.4, "lifetime_ps": 98, "percent_of_heat": 1.2}, {"branch": 3, "at": "q = (1/21, 1/21, 0)", "equivalent_wavevectors": 6, "frequency_cm-1": 39, "speed_km_per_s": 4.3, "lifetime_ps": 110, "percent_of_heat": 1.1}, {"branch": 3, "at": "q = (2/21, 0, 1/9)", "equivalent_wavevectors": 6, "frequency_cm-1": 44, "speed_km_per_s": 4.2, "lifetime_ps": 110, "percent_of_heat": 1.0}], "heat_capacity_weighted_anharmonic_linewidth_percent_of_frequency": 0.59, "cubic_forces_at_classical_thermal_displacements_percent_of_harmonic": 16, "four_phonon_percent_of_heat_carrying_phonons_scattering": 8, "tunnelling_percent_of_conductivity": 0}, "structure": {"cell": {"a": 3.777, "c": 7.911}, "sites": [["Ga", "1a", 0, 0, 0], ["Ge", "1a", 0, 0, 0.3064], ["As", "1b", "1/3", "2/3", 0.4479], ["Se", "1c", "2/3", "1/3", 0.857]], "relaxed_in": "r²SCAN+rVV10", "starting_structure": "a calculated one from the Alexandria database"}, "ground_state": {"method": "r²SCAN+rVV10", "program": "our DFT code", "energy_above_hull_meV_per_atom": 29, "magnetic_order": "none"}, "repeats": [{"of": "the phonons' Boltzmann equation", "report": ["Lattice thermal conductivity at 300 K: 17.7 W/(m K), as a mean over directions. phono3py solved the phonons' Boltzmann equation with three-phonon and isotope scattering, and FourPhonon's rates of four-phonon scattering. The force constants were fitted to the forces of VASP's r²SCAN+rVV10 in 150 randomly displaced supercells, with Born charges found by perturbation theory in our DFT code with r²SCAN. VASP repeated the displaced supercells, on our DFT code's structure, and its restoring forces differ by 1.1%. The whole fit was made again, to its forces alone.", "It is 25.7 in the plane of a and b, and 1.89 along c. Across weak bonds the value is the least sure: in three layered crystals, other random supercells moved it by 11 to 24%, and the ratio of the best direction to the worst by up to 37%.", "The heat capacity is 1.58 MJ/(m³ K). In displacements as large as classical thermal motion's, the cubic forces are 16% of the harmonic ones. The strongest bonds set that figure, which says little of a loosely held atom. Over all the modes, most of which carry little heat, the phonons' widths are on average 0.6% of their frequencies. Four-phonon collisions make 8% of the scattering of those that carry the heat.", "Half of the heat is carried by phonons below 54 cm⁻¹, and nine tenths below 110, in a spectrum that reaches 317 and whose widest gap runs from 173 to 207. Half is carried by free paths of over 97 nm, in modes that hold 3.0% of the heat capacity. Half is carried by phonons that are faster than 2.2 km/s, and half by those that live longer than 39 ps. These medians follow whichever modes still carry the heat, so more scattering can raise them. Those figures are of the mean over directions. In the worst one, half of the heat is carried by modes that hold 0.38% of the heat capacity, and the carriers' velocities have a median component that way of 0.69 km/s, and their lifetimes a median of 72 ps. In the best, those are 1.9%, 1.9 km/s and 39 ps.", "It would be 10% higher without four-phonon scattering, 4% higher with one isotope of each element, and 11% lower by relaxation times, which treat every collision as resisting the flow. Tunnelling between modes gives under 0.5% of it. Our own correction for the longest sound waves, which phono3py's mesh samples poorly, gives 6% of it. In grains of 100 nm, whose walls scatter every phonon, it is 8.44 W/(m K), or 48% as much.", "Any Born charges are our DFT code's, and the same programs solved the Boltzmann equation for both."], "run_times": {"this_calculation": ["phono3py and FourPhonon, phonon Boltzmann transport with three-phonon scattering and randomly sampled four-phonon processes, after a fit of force constants to given forces (4 atoms, 3,969 three-phonon q-points): 8.4 min on 16 vCPUs (AMD EPYC)."]}}], "notes_on_the_results": {"notes": ["The conductivity would be 11% higher without four-phonon scattering, and 11% lower in the relaxation-time approximation.", "Our own correction for the longest sound waves, which phono3py's mesh samples poorly, gives 6% of the conductivity.", "By the fitted force constants, the lowest optical mode at Γ is 59 cm⁻¹, moving the atoms mostly perpendicular to c, with 26% of its kinetic energy on Se, 26% on As, 24% on Ge and 24% on Ga; and the lowest mode of the waves that double the cell, at A, is 19 cm⁻¹, moving the atoms mostly perpendicular to c, with 26% of its kinetic energy on Se, 25% on As, 25% on Ge and 24% on Ga. Under 40 cm⁻¹ the fit can be off by tens of cm⁻¹, and can hide a weak instability. A mode can be low because its atoms are heavy, so these shares needn't show which atom is held most loosely.", "A separate calculation of its harmonic spectrum, by frozen waves, found no imaginary mode at its own wavevectors.", "The remaining notes are on the crystal's structure and ground state.", "At its size, the gap in r²SCAN+rVV10 is typically 20 to 40% too narrow, by our tests, and can be under half the real one."]}, "run_times": {"this_property": ["Our DFT code, r²SCAN+rVV10 single point, 60 runs: from 6 s (28 atoms, 10 k-points) to 23 s (32 atoms, 36 k-points) on 16 vCPUs (AMD EPYC), summing to 11 min.", "Our DFT code, r²SCAN+rVV10 single point, 94 runs: from 9 s (20 atoms, 12 k-points) to 28 s (24 atoms, 12 k-points) on 4 vCPUs (AMD EPYC), summing to 27 min.", "Our DFT code, r²SCAN DFPT permittivity and Born charges with their ground state (4 atoms, 243 k-points, 576-point k-mesh for the density and further k-points of its own for the field's response): 51 s on 4 vCPUs (AMD EPYC).", "phono3py and FourPhonon, phonon Boltzmann transport with three-phonon scattering and randomly sampled four-phonon processes, after a fit of force constants to given forces (4 atoms, 3,969 three-phonon q-points): 8.4 min on 16 vCPUs (AMD EPYC)."]}}